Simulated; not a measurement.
{"formula": "BaAgPb2F8", "space_group": "P-1", "property": "effective masses", "method": {"name": "r²SCAN without spin–orbit coupling or phonons, as the bare bands' conductivity masses, averaged over each edge's carriers at 300 K", "program": "The DFT code and BoltzTraP2 26.3.1"}, "notes": ["A carrier's mass is the harmonic mean over directions.", "The distance to the next band is the least at one k-point, among the states within 0.1 eV of the edge.", "Spin–orbit coupling on its heavy atoms can change the masses markedly.", "The moments are held in their order, which a real crystal may have lost at 300 K. Another order, even of nearly the same energy, can halve or double a heavy mass.", "Values are capped at 50 mₑ. A heavier mass is only rough, and the interpolation's noise can make it far too light.", "The remaining notes are on the crystal's structure and ground state.", "r²SCAN can choose the wrong magnetic order, or give one to a crystal that really has none."], "caution": "Some of these results are doubtful; see the notes after them.", "structure": {"cell": {"a": 4.274, "b": 5.918, "c": 8.282, "alpha": 86.66, "beta": 87.16, "gamma": 85.93}, "sites": [["Ag", "1a", 0, 0, 0], ["Ba", "1b", 0, 0, 0.5], ["Pb", "2i", 0.4845, 0.4935, 0.7589], ["F", "2i", 0.022, 0.3159, 0.26], ["F", "2i", 0.0517, 0.189, 0.7801], ["F", "2i", 0.4096, 0.7744, 0.9649], ["F", "2i", 0.4874, 0.2651, 0.4934]], "relaxed_in": "r²SCAN", "starting_structure": "a calculated one from the Alexandria database"}, "values": {"electron_mass_mₑ": "over 50", "electron_masses_by_direction_mₑ": {"at 22° from [1−1−1]": "over 50", "at 24° from [111]": "over 50", "at 22° from [01−1]": "over 50"}, "electron_density_of_states_mass_mₑ": 21, "effective_density_of_conduction_states_at_300_K_per_cm3": 2.4e+21, "distance_to_the_next_conduction_band_of_its_spin_eV": 3.1, "hole_mass_mₑ": 11, "hole_masses_by_direction_mₑ": {"at 6° from the normal to the bc plane": 5.0, "at 6° from [011]": 17, "at 17° from [01−1]": "over 50"}, "hole_density_of_states_mass_mₑ": 9.1, "effective_density_of_valence_states_at_300_K_per_cm3": 6.8e+20, "distance_to_the_next_valence_band_of_its_spin_eV": 0.17}, "ground_state": {"method": "r²SCAN", "program": "dft", "energy_above_hull_meV_per_atom": 42, "magnetic_order": "antiferromagnetic"}, "notes_on_the_results": {"notes": ["Electrons: 84 mₑ at 22° from [1−1−1], 150 at 24° from [111] and 460 at 22° from [01−1], with a harmonic mean of 140. Their density-of-states mass, with all bands and valleys, is 21.2 mₑ. At the edge's own wavevector, the next band of its spin lies 3.73 eV higher. Among the states within 0.1 eV of the edge, that vertical distance falls to about 3.10 eV.", "Holes: 4.96 mₑ at 6° from the normal to the bc plane, 17.1 at 6° from [011] and 230 at 17° from [01−1], with a harmonic mean of 11.3. Their density-of-states mass, with all bands and valleys, is 9.05 mₑ. At the edge's own wavevector, the next band of its spin lies 0.17 eV lower. Among the states within 0.1 eV of the edge, that vertical distance is no smaller.", "The gap of these bands, 1.19 eV, is well under HSE06's, 2.48, so their edges may be other states than the real ones, or have other shapes.", "The magnetic cell is twice as large as the crystal's primitive cell. That folds the bands, so the next band can be the same one, brought from another wavevector.", "The remaining notes are on the crystal's structure and ground state.", "Without a U, the gap in r²SCAN of a compound with moments on an open d shell can be several times too narrow."], "on_the_method": {"known_error": "We have no test on magnets or on bands as narrow as its electrons' and holes', whose masses depend strongly on the functional, and whose real carriers often hop as small polarons."}}, "run_times": {"this_property": ["r²SCAN single point with band energies, 5 runs (24 atoms, 108 k-points, spin-polarised): from 23 s (bands at 2 k-points) to 2.8 min (bands at 320 k-points) on 16 vCPUs, summing to 7.8 min.", "BoltzTraP2, band interpolation and Boltzmann transport (24 atoms, 12 bands, 340 irreducible k-points): 6 s on 4 vCPUs (Intel Xeon).", "Together these used 2.1 vCPU-hours."]}}